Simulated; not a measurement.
{"formula": "CuMn2S4", "space_group": "Fd-3m", "property": "magnetic ground state among collinear orders", "method": {"name": "r²SCAN", "program": "dft", "known_error": "On metals of V to Ni other than oxides and halides in our tests, it told rightly whether a magnet has a net moment or is an antiferromagnet in 82 of 96, made strong magnets' net moments 14% too large on average, and gave moments to 13 of 22 that have no magnetic order. Its competing phases and elements may have used one too. Put on one zero, their energies agreed within 0.13 meV per atom in nine of ten, but about one magnetic run in fifty ended in another state."}, "notes": ["The moments are spins alone, and a site's is that within a sphere whose radius is about 0.4 of its atom's shortest bond.", "The polarisation is averaged over about 0.1 eV.", "Without a U, r²SCAN can turn an insulating sulfide or selenide with moments into a metal, as r²SCAN did GaV₄S₈ in our tests, though most such metals had no gap in HSE06 either.", "r²SCAN can give a metal moments that are too large, or that the real one lacks, and can choose the wrong order."], "caution": "Some of these results are doubtful; see the notes after them.", "structure": {"origin_choice": 2, "cell": {"a": 9.895}, "sites": [["Cu", "8a", 0.125, 0.125, 0.125], ["Mn", "16d", 0.5, 0.5, 0.5], ["S", "32e", 0.2568, 0.2568, 0.2568]], "relaxed_in": "r²SCAN", "starting_structure": "a calculated one, made by putting other elements into a structure from the Materials Project or the Crystallography Open Database and relaxing it with the learned potential PET-OMat"}, "values": {"magnetic_order": "ferromagnetic", "kind_of_order_is_decided_in_this_method": true, "net_moment_μB_per_formula_unit": 7.0, "magnetisation_T": 0.67, "site_moments_μB": {"Cu": -0.14, "Mn": 3.54, "S": -0.09}, "spin_polarisation_at_fermi_level_percent": 100, "whole_band_gap_of_the_insulating_spin_eV": 0.43, "list_of_orders": [{"order": "parallel spins", "energy_meV_per_magnetic_atom": 0}, {"order": "spins opposed in 2/3 of the Mn–Mn pairs at 3.50 Å and 2/3 at 6.06 Å", "energy_meV_per_magnetic_atom": 41}, {"order": "spins opposed in 1/4 of the Mn–Mn pairs at 3.50 Å and half at 6.06 Å", "energy_meV_per_magnetic_atom": 61}, {"order": "spins opposed in 1/3 of the Mn–Mn pairs at 3.50 Å and 2/3 at 6.06 Å", "energy_meV_per_magnetic_atom": 79}]}, "ground_state": {"method": "r²SCAN", "program": "dft", "energy_above_hull_meV_per_atom": 0}, "notes_on_the_results": {"notes": ["By their coarse meshes of k-points, the list's energies can be several meV off.", "This is the lowest state found from five collinear starts. The list's distances and energies, per Mn, are from rougher runs with fewer k-points, on the structure relaxed from parallel spins. With the two compared states relaxed and with the full k-points, the best other state lies 30 meV per Mn higher. The list leaves out further states, from +93 up.", "The best other state, which lay at +41 meV per Mn in the rougher runs, has relaxed into a structure that differs from the ground state's by a strain of up to 2.3%. A start with parallel spins that is relaxed from there reaches no clearly lower form.", "It is a half-metal, with its gap in the minority spin."]}}